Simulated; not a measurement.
{"title": "Cd dissolved in orthorhombic MoN", "series": ["Cd in conducting nitrides, between the sites", "Cd in conducting nitrides, on a metal's site", "Cd in conducting nitrides, on a non-metal's site", "Guests in orthorhombic MoN, between the sites", "Guests in orthorhombic MoN, on the Mo site", "Guests in orthorhombic MoN, on the N site"], "method": "Plane-wave PAW DFT in our DFT code, in a neutral periodic cell of the ideal crystal, of fixed size, at 0 K, with no zero-point energy or spin–orbit coupling. The learned potential PET-OMat-S 1.0 proposed starting structures, and gives none of the values. r²SCAN relaxed them with quicker settings: a 2×2×2 k-mesh, a smearing of 0.2 eV, coarser grids, larger cores for a host's late metals, and plane waves that fade out around 390 eV. r²SCAN's energies are single points at those structures, on a 7×7×6 mesh (interpolated from a coarser one) with that cutoff at 510 eV and a search for lower electronic and magnetic states, and are extrapolated from a smearing of 0.1 eV to none. PBEsol, RPBE and optB86b-vdW gave single points on the coarse mesh, with spin only where r²SCAN has moments and with those structures stretched to each one's own lattice, and take r²SCAN's correction for the mesh.", "definitions": "A solution energy is that of putting one guest atom in the crystal, and is positive where that costs energy. The guest comes from hexagonal close-packed Cd. A removed host atom goes to a reservoir at either of two limits. Each is where the host meets that pure element (body-centred cubic Mo; N₂ gas) or, if that comes first, where the other element's vacancies cost nothing. Each method has its own limits, which are named as in r²SCAN. These are outer bounds, which ignore antisites, the host's other compounds and any that the guest would form. A relaxation volume is by how much the defect would swell the crystal at a fixed shape (which the bulk modulus also assumes), from the cell's pressure. The strain energy is roughly what that swelling would take off the solution energy, and hasn't been taken off. A route's highest saddle includes the making of any vacancy, and so is its activation energy in equilibrium, along its easiest direction. Routes and sites that aren't listed aren't compared, and may be lower.", "known_errors": "These solution energies haven't been checked against measurements. Interstitials' barriers in compounds haven't been checked against measurements. In compounds, activation energies were on average 51% off the measured ones, and 9 of 10 were too high. That misses our mark for the values. In tests, a final mesh 1.6 times as dense moved 9 solution energies by 0.03 eV on average (0.9% of their size, and 0.06 eV at most). Cells of twice the size moved 15 solution energies by 0.05 eV on average (1.4% of their size, and 0.19 eV at most). VASP in our DFT code's place moved 9 solution energies by 0.01 eV on average (0.3% of their size, and 0.03 eV at most).", "doubts": ["Some of these results are doubtful; see the notes after them."], "host": {"name": "orthorhombic MoN", "structure": "MnP type, a distortion of the NiAs stacking, as a model of the hexagonal δ phase, which is unstable at 0 K in r²SCAN", "space_group": "Pnma (62)", "r²SCAN lattice constants, Å": [5.619, 2.854, 5.016], "r²SCAN bulk modulus, GPa": 355, "supercell": "96 sites, at least 10.24 Å from their images", "formation energy, eV per atom": {"r²SCAN": -0.51, "PBEsol": -0.61, "RPBE": -0.22, "optB86b-vdW": -0.59}, "r²SCAN mean Bader charges, e": {"Mo": 1.48, "N": -1.48}, "r²SCAN chemical potentials, in eV from the pure elements'": {"Mo-rich": {"Mo": 0.0, "N": -1.03}, "N-rich": {"Mo": -1.03, "N": 0.0}}}, "sites": {"on the Mo site": {"solution energy, eV": {"against pure Mo": {"r²SCAN": 3.22, "PBEsol": 3.39, "RPBE": 3.23, "optB86b-vdW": 3.33}, "Mo-rich": {"r²SCAN": 3.22, "PBEsol": 3.39, "RPBE": 3.23, "optB86b-vdW": 3.33}, "N-rich": {"r²SCAN": 2.19, "PBEsol": 2.32, "RPBE": 2.79, "optB86b-vdW": 2.26}}, "agreement": "r²SCAN, PBEsol, RPBE and optB86b-vdW put its value against pure Mo from 3.22 to 3.39 eV, a spread of 5% of r²SCAN's value.", "in r²SCAN": {"guest's nearest atoms' distances, Å": {"N": [2.25, 2.27, 2.28, 2.3, 2.31, 2.35], "Mo": [2.8, 2.83, 2.88, 2.89]}, "guest's Bader charge, e": 1.05, "guest's Bader volume, Å³": 11.6, "guest's moment, μB": 0.0, "relaxation volume, Å³": 5.0, "those distances in the perfect crystal, Å": {"N": [2.15, 2.18, 2.18, 2.18, 2.18, 2.22], "Mo": [2.65, 2.65]}, "guest's distance from the site, Å": 0.1, "largest move of a host atom, Å": 0.19, "strain energy of the fixed cell, eV": 0.03, "atoms around the guest (x y z from it, Å)": "N 1.40 -1.49 -0.94; N 1.45 1.50 -0.90; N -1.48 1.50 0.87; N -1.53 -1.49 0.85; N -1.38 0.02 -1.85; N 1.61 -0.01 1.71; Mo -2.79 0.05 -0.20; Mo 2.82 -0.05 -0.19; Mo 0.05 -1.54 2.43; Mo 0.06 1.55 2.43; Mo 0.05 -2.94 0.08; Mo 0.04 2.96 0.09; Mo 0.06 1.52 -2.70; Mo 0.07 -1.49 -2.73"}}, "on the N site": {"solution energy, eV": {"against pure N": {"r²SCAN": 9.11, "PBEsol": 8.56, "RPBE": 7.98, "optB86b-vdW": 8.54}, "Mo-rich": {"r²SCAN": 8.09, "PBEsol": 7.35, "RPBE": 7.54, "optB86b-vdW": 7.35}, "N-rich": {"r²SCAN": 9.11, "PBEsol": 8.42, "RPBE": 7.98, "optB86b-vdW": 8.43}}, "agreement": "r²SCAN, PBEsol, RPBE and optB86b-vdW put its value against pure N from 7.98 to 9.11 eV, a spread of 12% of r²SCAN's value.", "in r²SCAN": {"guest's nearest atoms' distances, Å": {"Mo": [2.45, 2.45, 2.45, 2.46, 2.47, 2.48], "N": [2.82, 2.82, 2.83, 2.84, 2.94, 2.99, 3.11, 3.16]}, "guest's Bader charge, e": -0.31, "guest's Bader volume, Å³": 14.6, "guest's moment, μB": 0.0, "relaxation volume, Å³": 16.1, "those distances in the perfect crystal, Å": {"Mo": [2.15, 2.18, 2.18, 2.18, 2.18, 2.22]}, "guest's distance from the site, Å": 0.07, "largest move of a host atom, Å": 0.39, "strain energy of the fixed cell, eV": 0.3, "atoms around the guest (x y z from it, Å)": "Mo -1.45 0.03 1.97; Mo -1.47 1.58 -1.16; Mo -1.45 -1.58 -1.17; Mo 1.66 -0.07 1.81; Mo 1.64 1.63 -0.88; Mo 1.62 -1.65 -0.89; N 0.15 1.40 2.44; N -0.02 2.82 -0.05; N -0.02 -2.83 -0.05; N 0.09 -1.41 2.47; N 0.13 1.43 -2.56; N 0.13 -1.46 -2.60; N -2.65 1.44 0.75; N -2.69 -1.45 0.81; N 2.80 -0.01 -1.78; N -2.83 -0.02 -1.79; N 2.98 1.41 0.80; N 3.01 -1.42 0.76"}}, "added, as an interstitial": {"solution energy, eV": {"r²SCAN": 10.8, "PBEsol": 11.26, "RPBE": 10.35, "optB86b-vdW": 10.9}, "agreement": "r²SCAN, PBEsol, RPBE and optB86b-vdW put it from 10.35 to 11.26 eV, a spread of 8% of r²SCAN's value.", "in r²SCAN": {"form": "The guest is on a site of Mo, 0.1 Å from its centre. An atom of Mo (2.9 Å from the guest) lies off the sites, 1.93 Å from an atom of N.", "guest's nearest atoms' distances, Å": {"N": [2.27, 2.28, 2.35, 2.37, 2.43, 2.5], "Mo": [2.77, 2.83, 2.85, 2.91, 2.92]}, "guest's Bader charge, e": 0.91, "guest's Bader volume, Å³": 12.3, "guest's moment, μB": 0.0, "relaxation volume, Å³": 29.0, "atoms around the guest (x y z from it, Å)": "N -1.34 1.46 -1.09; N -1.31 -1.47 -1.14; N 1.66 1.52 0.67; N 1.78 -1.47 0.56; N 1.47 0.02 -1.93; N -2.12 -0.01 1.33; Mo 0.41 -1.92 1.96; Mo 0.26 1.86 2.12; Mo -2.81 -0.05 -0.50; Mo 2.88 0.08 -0.37; Mo -0.86 -0.14 2.79; Mo 0.08 2.96 -0.15; Mo 0.05 -3.00 -0.25; Mo 0.06 -1.37 -2.84; Mo 0.04 1.37 -2.86; N 1.30 -0.01 3.15; N -1.42 -2.87 1.37", "strain energy of the fixed cell, eV": 0.96}}}, "compared": {"Mo-rich": {"lowest of these sites": {"r²SCAN": "Mo site", "PBEsol": "Mo site", "RPBE": "Mo site", "optB86b-vdW": "Mo site"}, "each route's highest saddle over the guest on its lowest site, or in a pair with a vacancy where that lies lower, eV": {"as an interstitial": {"r²SCAN": 10.33, "PBEsol": 10.45, "RPBE": 9.94, "optB86b-vdW": 10.17}, "by Mo vacancies": {"r²SCAN": 3.36, "PBEsol": 3.85, "RPBE": 3.09, "optB86b-vdW": 3.68}}, "such a pair's depth under the lowest site, with its vacancy paid for and with no clusters, eV": {"on Mo sites": {"r²SCAN": -0.21, "PBEsol": -0.41, "RPBE": 0.24, "optB86b-vdW": -0.39}}, "lowest of these routes": {"r²SCAN": "by Mo vacancies", "PBEsol": "by Mo vacancies", "RPBE": "by Mo vacancies", "optB86b-vdW": "by Mo vacancies"}}, "N-rich": {"lowest of these sites": {"r²SCAN": "Mo site", "PBEsol": "Mo site", "RPBE": "Mo site", "optB86b-vdW": "Mo site"}, "each route's highest saddle over the guest on its lowest site, or in a pair with a vacancy where that lies lower, eV": {"as an interstitial": {"r²SCAN": 12.17, "PBEsol": 12.18, "RPBE": 10.82, "optB86b-vdW": 11.93}, "by Mo vacancies": {"r²SCAN": 3.15, "PBEsol": 3.44, "RPBE": 3.09, "optB86b-vdW": 3.29}}, "such a pair's depth under the lowest site, with its vacancy paid for and with no clusters, eV": {"on Mo sites": {"r²SCAN": 0.81, "PBEsol": 0.66, "RPBE": 0.68, "optB86b-vdW": 0.68}}, "lowest of these routes": {"r²SCAN": "by Mo vacancies", "PBEsol": "by Mo vacancies", "RPBE": "by Mo vacancies", "optB86b-vdW": "by Mo vacancies"}}}, "notes_on_the_results": {"doubts": ["With the quicker settings the perfect supercell distorts by itself, and gains 0.07 eV. Its defects may distort it differently, so their energies are uncertain by about that much.", "The route as an interstitial has doubts, which its own record lists.", "The route by Mo vacancies has doubts, which its own record lists."]}, "run_times": ["r²SCAN relaxation of the perfect supercell, in our DFT code (96 atoms): 48 s on 16 vCPUs (AMD EPYC).", "r²SCAN single points at the full cutoff, on the fine mesh with a search for lower electronic states, and on the coarse mesh, in our DFT code (96 atoms): 607 s on 16 vCPUs (AMD EPYC).", "single points in PBEsol, RPBE, optB86b-vdW, in our DFT code (96 atoms): 63 s on 8 vCPUs (AMD EPYC).", "relaxations of a reference crystal or molecule in each functional, in our DFT code, 8 runs (1 to 8 atoms): 6 to 66 s each on 8 vCPUs (AMD EPYC).", "a search for single sites' forms with the learned potential PET-OMat-S 1.0, which only proposes structures, 2 runs (96 atoms): 60 to 98 s each on 4 vCPUs (AMD EPYC).", "r²SCAN relaxations of one site, in our DFT code, 2 runs (96 atoms): 90 to 115 s each on 8 vCPUs (AMD EPYC 9755).", "r²SCAN single points at the full cutoff, on the fine mesh with a search for lower electronic states, and on the coarse mesh, in our DFT code, 13 runs (96 to 97 atoms): 29 to 66 s each on one H100.", "single points in PBEsol, RPBE, optB86b-vdW, in our DFT code, 3 runs (96 to 97 atoms): 9 to 48 s each on one H100.", "a search for forms and paths with the learned potential PET-OMat-S 1.0, which only proposes structures (97 atoms): 1,401 s on 8 vCPUs (Intel Xeon).", "a stretch of the search for the lowest path, which is many r²SCAN relaxations and elastic bands, in our DFT code (97 atoms): 580 s on one H100."]}